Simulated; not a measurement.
{"formula": "NiAu2Zn2", "space_group": "C2/m", "property": "optical response and colour of a metal", "method": {"name": "r²SCAN", "program": "dft", "known_error": "In our tests on 21 metals, its reflectance near 633 nm missed the measured one by 4 percentage points in the median, but by 19 to 28 in copper, TiN and AuAl₂, and in an earlier test by 38 in VN."}, "notes": ["The spectrum is that of independent particles, without local fields or spin–orbit coupling. The free electrons' damping isn't calculated, but taken as 0.1 eV. The transitions between bands are smeared by 0.1 eV, and their lifetimes, which would smooth peaks and dips, are left out.", "A reflectance is a flat surface's at normal incidence, and the colour is that of its mirror reflection in daylight. They and ε are means over polarisations. The film is free-standing and has that mean ε, and the sunlight is AM1.5G. The sphere is far smaller than the wavelength, and a value for a range is a mean over photon energy.", "r²SCAN puts the filled d bands of Au too high, so any transitions from them begin too low, in a true metal by some tenths of an eV.", "The lowest plasmon is taken as the first energy at which ε₁ rises through zero with an ε₂ under 2, or under 5 if that zero is sharp."], "caution": "The crystal's structure or ground state is in some doubt; see the notes after the results.", "structure": {"cell": {"a": 9.078, "b": 3.774, "c": 6.03, "beta": 135.15}, "sites": [["Ni", "2a", 0, 0, 0], ["Au", "4i", 0.2132, 0, 0.791], ["Zn", "4i", 0.4099, 0, 0.6201]], "relaxed_in": "r²SCAN", "starting_structure": "a calculated one from the Alexandria database"}, "values": {"unscreened_plasma_energy_of_free_electrons_eV": 6.94, "least_unscreened_plasma_energy_over_polarisations_eV": 6.58, "polarisation_of_plasmon_and_onset": "none, as they are those of the mean ε", "lowest_plasmon_eV": null, "interband_onset_eV": null, "reflectance_percent": {"450 nm": 59, "550 nm": 60, "633 nm": 62, "650 nm": 62}, "permittivity_at_633_nm": {"ε1": -7.4, "ε2": 21}, "interband_ε2": {"0.5 eV": 36, "0.75 eV": 23, "1 eV": 18, "1.25 eV": 18, "1.5 eV": 20, "2 eV": 20, "3 eV": 12, "5 eV": 6.3}, "plasmonic_quality_−ε1/ε2_at_633_nm": 0.36, "colour_CIELAB": {"L*": 82, "a*": 0, "b*": 2, "C*": 2}, "sunlight_absorbed_by_an_opaque_piece_percent": 32, "daylight_through_a_10_nm_film_percent": 23, "width_of_hyperbolic_range_eV": 0.0, "absorption_of_a_small_sphere_in_water_um2_per_um3": {"400 to 700 nm": 16, "700 to 1350 nm": 5.3}, "mean_interband_ε2_from_800_to_2500_nm": 21}, "ground_state": {"method": "r²SCAN", "program": "dft", "energy_above_hull_meV_per_atom": 65, "magnetic_order": "none"}, "notes_on_the_results": {"notes": ["The free electrons' plasma energy is 6.94 eV (7.1 at 29° from c, 7.1 along b and 6.6 at 16° from a). The mean ε₁ first rises through zero at 8.80 eV, but with an ε₂ of 3.0 that is too damped to count as a plasmon. With such a loss a zero counts only if its width is under a fifth of its energy, and this one's width is more than that energy. The mean ε has no plasmon up to 24 eV.", "The mean ε₂ of the transitions between bands is already over 1 at 0.3 eV, the lowest energy that is looked at, so no onset is given.", "At 633 nm, depending on the polarisation, the reflectance runs from 59 to 67%, a contrast of 8 points.", "The absorption of a small sphere of it in water has no strong, clear peak between 0.5 and 5 eV, but rises to 83 μm² per μm³ by 5 eV. The sphere's plasmon needs ε₁ near −3.5 and a small ε₂.", "From 7.39 eV to 7.65 eV, ε₁ is negative for one polarisation and positive for another. But to count as hyperbolic it has to be larger in size than ε₂ in both, and no such range is 0.05 eV wide. Within that stretch it comes nearest at 7.56 eV, where ε is −0.50 + 3.4i at 26° from a and 0.04 + 3.5i at 20° from c.", "The remaining notes are on the crystal's structure and ground state.", "The crystal's relaxation moved far from the starting structure."]}, "run_times": {"this_property": ["r²SCAN single point with independent-particle optics (5 atoms, 864 k-points, 432-point k-mesh for the optics, 70 bands, k·p interpolation between the k-points): 98 s on 4 vCPUs (AMD EPYC)."]}}